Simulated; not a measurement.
{"series": "H and F, at the vacancy that N133 leaves in a stack of Si₃N₄ on the polar faces of Al₀.₂₅Ga₀.₇₅N, and in stacks of the same bonding, by the channel's share of Al", "what_changes": "the channel's share of Al", "about": "These values are gathered from the members' own records, and the series may have further members that aren't given here. A pair of members is compared in the methods that have both. The methods disagree on it if two put it in opposite orders, each by more than any stated margin, and it's otherwise too close to tell if one is within that margin. Signs are counted likewise. A percentage is null where the mean size is within the margin. Agreement between methods doesn't show that they're right.", "quantities": [{"quantity": "the binding energy against the free atoms or radicals, in eV, with the Fermi level at mid-gap in the material that each member names", "methods_and_checks": [{"for": ["0%: a vacancy of N, with GaN"], "about": "Plane-wave PAW DFT, with waves that fade out about a cutoff of 510 eV and end at 561, the one k-point (¼, ¼, ¼) and 0.01 eV of Gaussian smearing. The meta-GGA r²SCAN and the screened hybrid HSE06 each relaxed all the atoms, at a fixed lattice. The learned potential PET-MAD proposed the forms. Each defect is in its lowest held charge, and a group such as OH is whole unless a note says otherwise. A layer's band edges are calculated apart, in the same functional on a k-mesh, and lined up by the potential at its inner atoms. They are the bulk material's, and lack a thin layer's confinement, though a monolayer's are those of the lone sheet. A crystal's have r²SCAN's shift from spin–orbit coupling, which nothing else has, and a glass's lie in the tails of its bands. Against 10 measured activation energies of H₂'s reaction with dangling bonds and of the H's loss, with zero-point terms, HSE06 was 0.35 eV off on average (16% of their size). That missed our marks, but beat predicting no change between like cases. The others' mean misses were: HISS 0.36 eV (17%), r²SCAN 0.39 eV (18%). At the Si and Ge of a channel, its barriers counted from H₂ in the gas were on average 0.33 eV too low (21%), and its energies to free an H atom 0.48 eV too high (18%). Some of the measured barriers count from H₂ dissolved in the oxide, which could move that first error by 0.1 eV (6%) either way. Those are all in Si, SiGe, SiC or SiO₂, and no other material's, passivant's or step's energy was checked. r²SCAN's anharmonic X–H stretches were on average 2.6% from 12 measured ones, some of them on free surfaces. That failed our check, as it did no better between like cases than predicting no change. Against 10 measured levels of dangling bonds at Si and SiC under SiO₂, HSE06 was 0.58 eV off on average (28% of the gap). That failed our check, as it did no better between like cases than predicting no change. On Si its +1/0 levels were on average 0.31 eV too low (28%), and its 0/−1 levels 0.13 eV too high (12%). On SiC those of a C adatom over a second-layer C, which may not be the measured centre, were 2.01 eV too high (62%). On the hollow site, which was tried afterwards, its +1/0 level was 0.43 eV too low (13%), and its 0/−1 level 0.92 eV too high (28%). Against 46 measured levels of main-group defects in bulk crystals, placed in the middle of such stacks' channels, HSE06 gave a value for 43, and was 0.13 eV off on average (7% of the gap). That missed our marks, but beat predicting no change between like cases. Against 24 measured levels of transition metals placed likewise, HSE06 was 0.18 eV off on average (13% of the gap). That passed our check. Against 9 measured levels in insulators, which are less surely assigned, HSE06 gave a value for 7, and was 0.54 eV off on average (8% of the insulator's calculated gap), mostly too low. That missed our marks, but beat predicting no change between like cases. Against 36 measured valence offsets at insulators, HSE06 was 0.73 eV off on average (36% of their size), mostly too low. That missed our marks, but beat predicting no change between like cases. HSE06's isotropic hyperfine couplings were a median of 22% from 9 measured ones. That missed our marks, but beat predicting no change between like cases. For Si₃N₄ on the polar faces of GaN, the HSE06 barrier for holes from amorphous Si₃N₄ into GaN, at its (0001) face, is 0.10 eV (23%) over the median of 4 laboratories' measurements, which span 1.6 eV. For Si₃N₄ on the polar faces of GaN, the HSE06 barrier for holes from GaN into amorphous Si₃N₄, at its (000-1) face, is 0.51 eV (11% of the latter layer's calculated gap) under the median of 2 laboratories' measurements. At the nitride's K centre (a dangling bond on Si with three N behind it), HSE06 had the neutral's spin on that Si, as measured, at 6 of 6 sites, and the measured negative U at 2 of 6 sites (with no value at 1). The mean of its two levels was 1.22 eV too low (27% of the gap). This is no independent check. "}, {"for": ["25%: a vacancy of N, with Al₀.₂₅Ga₀.₇₅N"], "about": "Plane-wave PAW DFT, with waves that fade out about a cutoff of 510 eV and end at 561, the one k-point (¼, ¼, ¼) and 0.01 eV of Gaussian smearing. The meta-GGA r²SCAN and the screened hybrid HSE06 each relaxed all the atoms, at a fixed lattice. The learned potential PET-MAD proposed the forms. Each defect is in its lowest held charge, and a group such as OH is whole unless a note says otherwise. A layer's band edges are calculated apart, in the same functional on a k-mesh, and lined up by the potential at its inner atoms. They are the bulk material's, and lack a thin layer's confinement, though a monolayer's are those of the lone sheet. A crystal's have r²SCAN's shift from spin–orbit coupling, which nothing else has, and a glass's lie in the tails of its bands. Against 10 measured activation energies of H₂'s reaction with dangling bonds and of the H's loss, with zero-point terms, HSE06 was 0.35 eV off on average (16% of their size). That missed our marks, but beat predicting no change between like cases. The others' mean misses were: HISS 0.36 eV (17%), r²SCAN 0.39 eV (18%). At the Si and Ge of a channel, its barriers counted from H₂ in the gas were on average 0.33 eV too low (21%), and its energies to free an H atom 0.48 eV too high (18%). Some of the measured barriers count from H₂ dissolved in the oxide, which could move that first error by 0.1 eV (6%) either way. Those are all in Si, SiGe, SiC or SiO₂, and no other material's, passivant's or step's energy was checked. r²SCAN's anharmonic X–H stretches were on average 2.6% from 12 measured ones, some of them on free surfaces. That failed our check, as it did no better between like cases than predicting no change. Against 10 measured levels of dangling bonds at Si and SiC under SiO₂, HSE06 was 0.58 eV off on average (28% of the gap). That failed our check, as it did no better between like cases than predicting no change. On Si its +1/0 levels were on average 0.31 eV too low (28%), and its 0/−1 levels 0.13 eV too high (12%). On SiC those of a C adatom over a second-layer C, which may not be the measured centre, were 2.01 eV too high (62%). On the hollow site, which was tried afterwards, its +1/0 level was 0.43 eV too low (13%), and its 0/−1 level 0.92 eV too high (28%). Against 46 measured levels of main-group defects in bulk crystals, placed in the middle of such stacks' channels, HSE06 gave a value for 43, and was 0.13 eV off on average (7% of the gap). That missed our marks, but beat predicting no change between like cases. Against 24 measured levels of transition metals placed likewise, HSE06 was 0.18 eV off on average (13% of the gap). That passed our check. Against 9 measured levels in insulators, which are less surely assigned, HSE06 gave a value for 7, and was 0.54 eV off on average (8% of the insulator's calculated gap), mostly too low. That missed our marks, but beat predicting no change between like cases. Against 36 measured valence offsets at insulators, HSE06 was 0.73 eV off on average (36% of their size), mostly too low. That missed our marks, but beat predicting no change between like cases. HSE06's isotropic hyperfine couplings were a median of 22% from 9 measured ones. That missed our marks, but beat predicting no change between like cases. For Si₃N₄ on the polar faces of Al₀.₂₅Ga₀.₇₅N, the HSE06 barrier for holes from Al₀.₂₅Ga₀.₇₅N into amorphous Si₃N₄, at its (0001) face, is 0.83 eV (19% of the latter layer's calculated gap) under one laboratory's measurement. For Si₃N₄ on the polar faces of Al₀.₂₅Ga₀.₇₅N, the HSE06 barrier for electrons from Al₀.₂₅Ga₀.₇₅N into amorphous Si₃N₄, at its (0001) face, is 0.70 eV (94%) over one laboratory's measurement. At the nitride's K centre (a dangling bond on Si with three N behind it), HSE06 had the neutral's spin on that Si, as measured, at 6 of 6 sites, and the measured negative U at 2 of 6 sites (with no value at 1). The mean of its two levels was 1.22 eV too low (27% of the gap). This is no independent check. "}], "members": [{"member": "0%: a vacancy of N, with GaN", "note": "At mid-gap HSE06 has the charge +1 when bare, and +3 with the passivant. With the passivant: In charge +1 the atoms ended in different forms in HSE06 and r²SCAN, so part of their difference is one of structure.", "HSE06": 7.2, "HISS": 7.46, "r²SCAN": 7.24}, {"member": "25%: a vacancy of N, with Al₀.₂₅Ga₀.₇₅N", "note": "At mid-gap HSE06 has the charge +1 when bare, and +3 with the passivant.", "HSE06": 7.07, "HISS": 7.33, "r²SCAN": 7.07}], "agreement": {"margin": 0.05, "all methods": {"on_each_member's_sign": {"agree": 2, "disagree": 0}, "on_each_pair's_order": {"agree": 1, "disagree": 0}}, "HISS against HSE06": {"on_each_member's_sign": {"agree": 2, "disagree": 0}, "on_each_pair's_order": {"agree": 1, "disagree": 0}, "mean_difference": 0.26, "mean_absolute_difference_as_percent_of_the_mean_size": 3.6, "mean_absolute_difference_in_changes_between_members_as_percent_of_their_mean_size": 0.0}, "r²SCAN against HSE06": {"on_each_member's_sign": {"agree": 2, "disagree": 0}, "on_each_pair's_order": {"agree": 1, "disagree": 0}, "mean_difference": 0.02, "mean_absolute_difference_as_percent_of_the_mean_size": 0.3, "mean_absolute_difference_in_changes_between_members_as_percent_of_their_mean_size": 30.8}}}, {"quantity": "the energy that passivation takes up, in eV, with atoms exchanged with their elements and the Fermi level at mid-gap in the material that each member names", "methods_and_checks": [{"for": ["0%: a vacancy of N, with GaN"], "about": "Plane-wave PAW DFT, with waves that fade out about a cutoff of 510 eV and end at 561, the one k-point (¼, ¼, ¼) and 0.01 eV of Gaussian smearing. The meta-GGA r²SCAN and the screened hybrid HSE06 each relaxed all the atoms, at a fixed lattice. The learned potential PET-MAD proposed the forms. Each defect is in its lowest held charge, and a group such as OH is whole unless a note says otherwise. A layer's band edges are calculated apart, in the same functional on a k-mesh, and lined up by the potential at its inner atoms. They are the bulk material's, and lack a thin layer's confinement, though a monolayer's are those of the lone sheet. A crystal's have r²SCAN's shift from spin–orbit coupling, which nothing else has, and a glass's lie in the tails of its bands. Against 10 measured activation energies of H₂'s reaction with dangling bonds and of the H's loss, with zero-point terms, HSE06 was 0.35 eV off on average (16% of their size). That missed our marks, but beat predicting no change between like cases. The others' mean misses were: HISS 0.36 eV (17%), r²SCAN 0.39 eV (18%). At the Si and Ge of a channel, its barriers counted from H₂ in the gas were on average 0.33 eV too low (21%), and its energies to free an H atom 0.48 eV too high (18%). Some of the measured barriers count from H₂ dissolved in the oxide, which could move that first error by 0.1 eV (6%) either way. Those are all in Si, SiGe, SiC or SiO₂, and no other material's, passivant's or step's energy was checked. r²SCAN's anharmonic X–H stretches were on average 2.6% from 12 measured ones, some of them on free surfaces. That failed our check, as it did no better between like cases than predicting no change. Against 10 measured levels of dangling bonds at Si and SiC under SiO₂, HSE06 was 0.58 eV off on average (28% of the gap). That failed our check, as it did no better between like cases than predicting no change. On Si its +1/0 levels were on average 0.31 eV too low (28%), and its 0/−1 levels 0.13 eV too high (12%). On SiC those of a C adatom over a second-layer C, which may not be the measured centre, were 2.01 eV too high (62%). On the hollow site, which was tried afterwards, its +1/0 level was 0.43 eV too low (13%), and its 0/−1 level 0.92 eV too high (28%). Against 46 measured levels of main-group defects in bulk crystals, placed in the middle of such stacks' channels, HSE06 gave a value for 43, and was 0.13 eV off on average (7% of the gap). That missed our marks, but beat predicting no change between like cases. Against 24 measured levels of transition metals placed likewise, HSE06 was 0.18 eV off on average (13% of the gap). That passed our check. Against 9 measured levels in insulators, which are less surely assigned, HSE06 gave a value for 7, and was 0.54 eV off on average (8% of the insulator's calculated gap), mostly too low. That missed our marks, but beat predicting no change between like cases. Against 36 measured valence offsets at insulators, HSE06 was 0.73 eV off on average (36% of their size), mostly too low. That missed our marks, but beat predicting no change between like cases. HSE06's isotropic hyperfine couplings were a median of 22% from 9 measured ones. That missed our marks, but beat predicting no change between like cases. For Si₃N₄ on the polar faces of GaN, the HSE06 barrier for holes from amorphous Si₃N₄ into GaN, at its (0001) face, is 0.10 eV (23%) over the median of 4 laboratories' measurements, which span 1.6 eV. For Si₃N₄ on the polar faces of GaN, the HSE06 barrier for holes from GaN into amorphous Si₃N₄, at its (000-1) face, is 0.51 eV (11% of the latter layer's calculated gap) under the median of 2 laboratories' measurements. At the nitride's K centre (a dangling bond on Si with three N behind it), HSE06 had the neutral's spin on that Si, as measured, at 6 of 6 sites, and the measured negative U at 2 of 6 sites (with no value at 1). The mean of its two levels was 1.22 eV too low (27% of the gap). This is no independent check. "}, {"for": ["25%: a vacancy of N, with Al₀.₂₅Ga₀.₇₅N"], "about": "Plane-wave PAW DFT, with waves that fade out about a cutoff of 510 eV and end at 561, the one k-point (¼, ¼, ¼) and 0.01 eV of Gaussian smearing. The meta-GGA r²SCAN and the screened hybrid HSE06 each relaxed all the atoms, at a fixed lattice. The learned potential PET-MAD proposed the forms. Each defect is in its lowest held charge, and a group such as OH is whole unless a note says otherwise. A layer's band edges are calculated apart, in the same functional on a k-mesh, and lined up by the potential at its inner atoms. They are the bulk material's, and lack a thin layer's confinement, though a monolayer's are those of the lone sheet. A crystal's have r²SCAN's shift from spin–orbit coupling, which nothing else has, and a glass's lie in the tails of its bands. Against 10 measured activation energies of H₂'s reaction with dangling bonds and of the H's loss, with zero-point terms, HSE06 was 0.35 eV off on average (16% of their size). That missed our marks, but beat predicting no change between like cases. The others' mean misses were: HISS 0.36 eV (17%), r²SCAN 0.39 eV (18%). At the Si and Ge of a channel, its barriers counted from H₂ in the gas were on average 0.33 eV too low (21%), and its energies to free an H atom 0.48 eV too high (18%). Some of the measured barriers count from H₂ dissolved in the oxide, which could move that first error by 0.1 eV (6%) either way. Those are all in Si, SiGe, SiC or SiO₂, and no other material's, passivant's or step's energy was checked. r²SCAN's anharmonic X–H stretches were on average 2.6% from 12 measured ones, some of them on free surfaces. That failed our check, as it did no better between like cases than predicting no change. Against 10 measured levels of dangling bonds at Si and SiC under SiO₂, HSE06 was 0.58 eV off on average (28% of the gap). That failed our check, as it did no better between like cases than predicting no change. On Si its +1/0 levels were on average 0.31 eV too low (28%), and its 0/−1 levels 0.13 eV too high (12%). On SiC those of a C adatom over a second-layer C, which may not be the measured centre, were 2.01 eV too high (62%). On the hollow site, which was tried afterwards, its +1/0 level was 0.43 eV too low (13%), and its 0/−1 level 0.92 eV too high (28%). Against 46 measured levels of main-group defects in bulk crystals, placed in the middle of such stacks' channels, HSE06 gave a value for 43, and was 0.13 eV off on average (7% of the gap). That missed our marks, but beat predicting no change between like cases. Against 24 measured levels of transition metals placed likewise, HSE06 was 0.18 eV off on average (13% of the gap). That passed our check. Against 9 measured levels in insulators, which are less surely assigned, HSE06 gave a value for 7, and was 0.54 eV off on average (8% of the insulator's calculated gap), mostly too low. That missed our marks, but beat predicting no change between like cases. Against 36 measured valence offsets at insulators, HSE06 was 0.73 eV off on average (36% of their size), mostly too low. That missed our marks, but beat predicting no change between like cases. HSE06's isotropic hyperfine couplings were a median of 22% from 9 measured ones. That missed our marks, but beat predicting no change between like cases. For Si₃N₄ on the polar faces of Al₀.₂₅Ga₀.₇₅N, the HSE06 barrier for holes from Al₀.₂₅Ga₀.₇₅N into amorphous Si₃N₄, at its (0001) face, is 0.83 eV (19% of the latter layer's calculated gap) under one laboratory's measurement. For Si₃N₄ on the polar faces of Al₀.₂₅Ga₀.₇₅N, the HSE06 barrier for electrons from Al₀.₂₅Ga₀.₇₅N into amorphous Si₃N₄, at its (0001) face, is 0.70 eV (94%) over one laboratory's measurement. At the nitride's K centre (a dangling bond on Si with three N behind it), HSE06 had the neutral's spin on that Si, as measured, at 6 of 6 sites, and the measured negative U at 2 of 6 sites (with no value at 1). The mean of its two levels was 1.22 eV too low (27% of the gap). This is no independent check. "}], "members": [{"member": "0%: a vacancy of N, with GaN", "note": "At mid-gap HSE06 has the charge +1 when bare, and +3 with the passivant. With the passivant: In charge +1 the atoms ended in different forms in HSE06 and r²SCAN, so part of their difference is one of structure.", "HSE06": -4.16, "HISS": -4.55, "r²SCAN": -4.05}, {"member": "25%: a vacancy of N, with Al₀.₂₅Ga₀.₇₅N", "note": "At mid-gap HSE06 has the charge +1 when bare, and +3 with the passivant.", "HSE06": -4.02, "HISS": -4.42, "r²SCAN": -3.88}], "agreement": {"margin": 0.05, "all methods": {"on_each_member's_sign": {"agree": 2, "disagree": 0}, "on_each_pair's_order": {"agree": 1, "disagree": 0}}, "HISS against HSE06": {"on_each_member's_sign": {"agree": 2, "disagree": 0}, "on_each_pair's_order": {"agree": 1, "disagree": 0}, "mean_difference": -0.395, "mean_absolute_difference_as_percent_of_the_mean_size": 9.7, "mean_absolute_difference_in_changes_between_members_as_percent_of_their_mean_size": 7.1}, "r²SCAN against HSE06": {"on_each_member's_sign": {"agree": 2, "disagree": 0}, "on_each_pair's_order": {"agree": 1, "disagree": 0}, "mean_difference": 0.125, "mean_absolute_difference_as_percent_of_the_mean_size": 3.1, "mean_absolute_difference_in_changes_between_members_as_percent_of_their_mean_size": 21.4}}}, {"quantity": "the level +3/+2 with the passivant, in eV over the valence edge of the material that each member names", "methods_and_checks": [{"for": ["0%: a vacancy of N, with GaN"], "about": "Plane-wave PAW DFT, with waves that fade out about a cutoff of 510 eV and end at 561, the one k-point (¼, ¼, ¼) and 0.01 eV of Gaussian smearing. The meta-GGA r²SCAN and the screened hybrid HSE06 each relaxed all the atoms, at a fixed lattice. The learned potential PET-MAD proposed the forms. Each defect is in its lowest held charge, and a group such as OH is whole unless a note says otherwise. A layer's band edges are calculated apart, in the same functional on a k-mesh, and lined up by the potential at its inner atoms. They are the bulk material's, and lack a thin layer's confinement, though a monolayer's are those of the lone sheet. A crystal's have r²SCAN's shift from spin–orbit coupling, which nothing else has, and a glass's lie in the tails of its bands. Against 10 measured activation energies of H₂'s reaction with dangling bonds and of the H's loss, with zero-point terms, HSE06 was 0.35 eV off on average (16% of their size). That missed our marks, but beat predicting no change between like cases. The others' mean misses were: HISS 0.36 eV (17%), r²SCAN 0.39 eV (18%). At the Si and Ge of a channel, its barriers counted from H₂ in the gas were on average 0.33 eV too low (21%), and its energies to free an H atom 0.48 eV too high (18%). Some of the measured barriers count from H₂ dissolved in the oxide, which could move that first error by 0.1 eV (6%) either way. Those are all in Si, SiGe, SiC or SiO₂, and no other material's, passivant's or step's energy was checked. r²SCAN's anharmonic X–H stretches were on average 2.6% from 12 measured ones, some of them on free surfaces. That failed our check, as it did no better between like cases than predicting no change. Against 10 measured levels of dangling bonds at Si and SiC under SiO₂, HSE06 was 0.58 eV off on average (28% of the gap). That failed our check, as it did no better between like cases than predicting no change. On Si its +1/0 levels were on average 0.31 eV too low (28%), and its 0/−1 levels 0.13 eV too high (12%). On SiC those of a C adatom over a second-layer C, which may not be the measured centre, were 2.01 eV too high (62%). On the hollow site, which was tried afterwards, its +1/0 level was 0.43 eV too low (13%), and its 0/−1 level 0.92 eV too high (28%). Against 46 measured levels of main-group defects in bulk crystals, placed in the middle of such stacks' channels, HSE06 gave a value for 43, and was 0.13 eV off on average (7% of the gap). That missed our marks, but beat predicting no change between like cases. Against 24 measured levels of transition metals placed likewise, HSE06 was 0.18 eV off on average (13% of the gap). That passed our check. Against 9 measured levels in insulators, which are less surely assigned, HSE06 gave a value for 7, and was 0.54 eV off on average (8% of the insulator's calculated gap), mostly too low. That missed our marks, but beat predicting no change between like cases. Against 36 measured valence offsets at insulators, HSE06 was 0.73 eV off on average (36% of their size), mostly too low. That missed our marks, but beat predicting no change between like cases. HSE06's isotropic hyperfine couplings were a median of 22% from 9 measured ones. That missed our marks, but beat predicting no change between like cases. For Si₃N₄ on the polar faces of GaN, the HSE06 barrier for holes from amorphous Si₃N₄ into GaN, at its (0001) face, is 0.10 eV (23%) over the median of 4 laboratories' measurements, which span 1.6 eV. For Si₃N₄ on the polar faces of GaN, the HSE06 barrier for holes from GaN into amorphous Si₃N₄, at its (000-1) face, is 0.51 eV (11% of the latter layer's calculated gap) under the median of 2 laboratories' measurements. At the nitride's K centre (a dangling bond on Si with three N behind it), HSE06 had the neutral's spin on that Si, as measured, at 6 of 6 sites, and the measured negative U at 2 of 6 sites (with no value at 1). The mean of its two levels was 1.22 eV too low (27% of the gap). This is no independent check. "}, {"for": ["25%: a vacancy of N, with Al₀.₂₅Ga₀.₇₅N"], "about": "Plane-wave PAW DFT, with waves that fade out about a cutoff of 510 eV and end at 561, the one k-point (¼, ¼, ¼) and 0.01 eV of Gaussian smearing. The meta-GGA r²SCAN and the screened hybrid HSE06 each relaxed all the atoms, at a fixed lattice. The learned potential PET-MAD proposed the forms. Each defect is in its lowest held charge, and a group such as OH is whole unless a note says otherwise. A layer's band edges are calculated apart, in the same functional on a k-mesh, and lined up by the potential at its inner atoms. They are the bulk material's, and lack a thin layer's confinement, though a monolayer's are those of the lone sheet. A crystal's have r²SCAN's shift from spin–orbit coupling, which nothing else has, and a glass's lie in the tails of its bands. Against 10 measured activation energies of H₂'s reaction with dangling bonds and of the H's loss, with zero-point terms, HSE06 was 0.35 eV off on average (16% of their size). That missed our marks, but beat predicting no change between like cases. The others' mean misses were: HISS 0.36 eV (17%), r²SCAN 0.39 eV (18%). At the Si and Ge of a channel, its barriers counted from H₂ in the gas were on average 0.33 eV too low (21%), and its energies to free an H atom 0.48 eV too high (18%). Some of the measured barriers count from H₂ dissolved in the oxide, which could move that first error by 0.1 eV (6%) either way. Those are all in Si, SiGe, SiC or SiO₂, and no other material's, passivant's or step's energy was checked. r²SCAN's anharmonic X–H stretches were on average 2.6% from 12 measured ones, some of them on free surfaces. That failed our check, as it did no better between like cases than predicting no change. Against 10 measured levels of dangling bonds at Si and SiC under SiO₂, HSE06 was 0.58 eV off on average (28% of the gap). That failed our check, as it did no better between like cases than predicting no change. On Si its +1/0 levels were on average 0.31 eV too low (28%), and its 0/−1 levels 0.13 eV too high (12%). On SiC those of a C adatom over a second-layer C, which may not be the measured centre, were 2.01 eV too high (62%). On the hollow site, which was tried afterwards, its +1/0 level was 0.43 eV too low (13%), and its 0/−1 level 0.92 eV too high (28%). Against 46 measured levels of main-group defects in bulk crystals, placed in the middle of such stacks' channels, HSE06 gave a value for 43, and was 0.13 eV off on average (7% of the gap). That missed our marks, but beat predicting no change between like cases. Against 24 measured levels of transition metals placed likewise, HSE06 was 0.18 eV off on average (13% of the gap). That passed our check. Against 9 measured levels in insulators, which are less surely assigned, HSE06 gave a value for 7, and was 0.54 eV off on average (8% of the insulator's calculated gap), mostly too low. That missed our marks, but beat predicting no change between like cases. Against 36 measured valence offsets at insulators, HSE06 was 0.73 eV off on average (36% of their size), mostly too low. That missed our marks, but beat predicting no change between like cases. HSE06's isotropic hyperfine couplings were a median of 22% from 9 measured ones. That missed our marks, but beat predicting no change between like cases. For Si₃N₄ on the polar faces of Al₀.₂₅Ga₀.₇₅N, the HSE06 barrier for holes from Al₀.₂₅Ga₀.₇₅N into amorphous Si₃N₄, at its (0001) face, is 0.83 eV (19% of the latter layer's calculated gap) under one laboratory's measurement. For Si₃N₄ on the polar faces of Al₀.₂₅Ga₀.₇₅N, the HSE06 barrier for electrons from Al₀.₂₅Ga₀.₇₅N into amorphous Si₃N₄, at its (0001) face, is 0.70 eV (94%) over one laboratory's measurement. At the nitride's K centre (a dangling bond on Si with three N behind it), HSE06 had the neutral's spin on that Si, as measured, at 6 of 6 sites, and the measured negative U at 2 of 6 sites (with no value at 1). The mean of its two levels was 1.22 eV too low (27% of the gap). This is no independent check. "}], "members": [{"member": "0%: a vacancy of N, with GaN", "note": "In HSE06 these two charges are never the lowest together. With the passivant: In charge +1 the atoms ended in different forms in HSE06 and r²SCAN, so part of their difference is one of structure.", "HSE06": 2.34, "HISS": 2.77, "TASK": 2.05, "r²SCAN": 1.74}, {"member": "25%: a vacancy of N, with Al₀.₂₅Ga₀.₇₅N", "note": "In HSE06 these two charges are never the lowest together.", "HSE06": 2.54, "HISS": 3.0, "TASK": 2.25, "r²SCAN": 1.93}], "agreement": {"margin": 0.05, "HISS against HSE06": {"on_each_member's_sign": {"agree": 2, "disagree": 0}, "on_each_pair's_order": {"agree": 1, "disagree": 0}, "mean_difference": 0.445, "mean_absolute_difference_as_percent_of_the_mean_size": 18.2, "mean_absolute_difference_in_changes_between_members_as_percent_of_their_mean_size": 15.0}, "TASK against HSE06": {"on_each_member's_sign": {"agree": 2, "disagree": 0}, "on_each_pair's_order": {"agree": 1, "disagree": 0}, "mean_difference": -0.29, "mean_absolute_difference_as_percent_of_the_mean_size": 11.9, "mean_absolute_difference_in_changes_between_members_as_percent_of_their_mean_size": 0.0}, "r²SCAN against HSE06": {"on_each_member's_sign": {"agree": 2, "disagree": 0}, "on_each_pair's_order": {"agree": 1, "disagree": 0}, "mean_difference": -0.605, "mean_absolute_difference_as_percent_of_the_mean_size": 24.8, "mean_absolute_difference_in_changes_between_members_as_percent_of_their_mean_size": 5.0}}}, {"quantity": "the level +3/+1 with the passivant, in eV over the valence edge of the material that each member names", "methods_and_checks": [{"for": ["0%: a vacancy of N, with GaN"], "about": "Plane-wave PAW DFT, with waves that fade out about a cutoff of 510 eV and end at 561, the one k-point (¼, ¼, ¼) and 0.01 eV of Gaussian smearing. The meta-GGA r²SCAN and the screened hybrid HSE06 each relaxed all the atoms, at a fixed lattice. The learned potential PET-MAD proposed the forms. Each defect is in its lowest held charge, and a group such as OH is whole unless a note says otherwise. A layer's band edges are calculated apart, in the same functional on a k-mesh, and lined up by the potential at its inner atoms. They are the bulk material's, and lack a thin layer's confinement, though a monolayer's are those of the lone sheet. A crystal's have r²SCAN's shift from spin–orbit coupling, which nothing else has, and a glass's lie in the tails of its bands. Against 10 measured activation energies of H₂'s reaction with dangling bonds and of the H's loss, with zero-point terms, HSE06 was 0.35 eV off on average (16% of their size). That missed our marks, but beat predicting no change between like cases. The others' mean misses were: HISS 0.36 eV (17%), r²SCAN 0.39 eV (18%). At the Si and Ge of a channel, its barriers counted from H₂ in the gas were on average 0.33 eV too low (21%), and its energies to free an H atom 0.48 eV too high (18%). Some of the measured barriers count from H₂ dissolved in the oxide, which could move that first error by 0.1 eV (6%) either way. Those are all in Si, SiGe, SiC or SiO₂, and no other material's, passivant's or step's energy was checked. r²SCAN's anharmonic X–H stretches were on average 2.6% from 12 measured ones, some of them on free surfaces. That failed our check, as it did no better between like cases than predicting no change. Against 10 measured levels of dangling bonds at Si and SiC under SiO₂, HSE06 was 0.58 eV off on average (28% of the gap). That failed our check, as it did no better between like cases than predicting no change. On Si its +1/0 levels were on average 0.31 eV too low (28%), and its 0/−1 levels 0.13 eV too high (12%). On SiC those of a C adatom over a second-layer C, which may not be the measured centre, were 2.01 eV too high (62%). On the hollow site, which was tried afterwards, its +1/0 level was 0.43 eV too low (13%), and its 0/−1 level 0.92 eV too high (28%). Against 46 measured levels of main-group defects in bulk crystals, placed in the middle of such stacks' channels, HSE06 gave a value for 43, and was 0.13 eV off on average (7% of the gap). That missed our marks, but beat predicting no change between like cases. Against 24 measured levels of transition metals placed likewise, HSE06 was 0.18 eV off on average (13% of the gap). That passed our check. Against 9 measured levels in insulators, which are less surely assigned, HSE06 gave a value for 7, and was 0.54 eV off on average (8% of the insulator's calculated gap), mostly too low. That missed our marks, but beat predicting no change between like cases. Against 36 measured valence offsets at insulators, HSE06 was 0.73 eV off on average (36% of their size), mostly too low. That missed our marks, but beat predicting no change between like cases. HSE06's isotropic hyperfine couplings were a median of 22% from 9 measured ones. That missed our marks, but beat predicting no change between like cases. For Si₃N₄ on the polar faces of GaN, the HSE06 barrier for holes from amorphous Si₃N₄ into GaN, at its (0001) face, is 0.10 eV (23%) over the median of 4 laboratories' measurements, which span 1.6 eV. For Si₃N₄ on the polar faces of GaN, the HSE06 barrier for holes from GaN into amorphous Si₃N₄, at its (000-1) face, is 0.51 eV (11% of the latter layer's calculated gap) under the median of 2 laboratories' measurements. At the nitride's K centre (a dangling bond on Si with three N behind it), HSE06 had the neutral's spin on that Si, as measured, at 6 of 6 sites, and the measured negative U at 2 of 6 sites (with no value at 1). The mean of its two levels was 1.22 eV too low (27% of the gap). This is no independent check. "}, {"for": ["25%: a vacancy of N, with Al₀.₂₅Ga₀.₇₅N"], "about": "Plane-wave PAW DFT, with waves that fade out about a cutoff of 510 eV and end at 561, the one k-point (¼, ¼, ¼) and 0.01 eV of Gaussian smearing. The meta-GGA r²SCAN and the screened hybrid HSE06 each relaxed all the atoms, at a fixed lattice. The learned potential PET-MAD proposed the forms. Each defect is in its lowest held charge, and a group such as OH is whole unless a note says otherwise. A layer's band edges are calculated apart, in the same functional on a k-mesh, and lined up by the potential at its inner atoms. They are the bulk material's, and lack a thin layer's confinement, though a monolayer's are those of the lone sheet. A crystal's have r²SCAN's shift from spin–orbit coupling, which nothing else has, and a glass's lie in the tails of its bands. Against 10 measured activation energies of H₂'s reaction with dangling bonds and of the H's loss, with zero-point terms, HSE06 was 0.35 eV off on average (16% of their size). That missed our marks, but beat predicting no change between like cases. The others' mean misses were: HISS 0.36 eV (17%), r²SCAN 0.39 eV (18%). At the Si and Ge of a channel, its barriers counted from H₂ in the gas were on average 0.33 eV too low (21%), and its energies to free an H atom 0.48 eV too high (18%). Some of the measured barriers count from H₂ dissolved in the oxide, which could move that first error by 0.1 eV (6%) either way. Those are all in Si, SiGe, SiC or SiO₂, and no other material's, passivant's or step's energy was checked. r²SCAN's anharmonic X–H stretches were on average 2.6% from 12 measured ones, some of them on free surfaces. That failed our check, as it did no better between like cases than predicting no change. Against 10 measured levels of dangling bonds at Si and SiC under SiO₂, HSE06 was 0.58 eV off on average (28% of the gap). That failed our check, as it did no better between like cases than predicting no change. On Si its +1/0 levels were on average 0.31 eV too low (28%), and its 0/−1 levels 0.13 eV too high (12%). On SiC those of a C adatom over a second-layer C, which may not be the measured centre, were 2.01 eV too high (62%). On the hollow site, which was tried afterwards, its +1/0 level was 0.43 eV too low (13%), and its 0/−1 level 0.92 eV too high (28%). Against 46 measured levels of main-group defects in bulk crystals, placed in the middle of such stacks' channels, HSE06 gave a value for 43, and was 0.13 eV off on average (7% of the gap). That missed our marks, but beat predicting no change between like cases. Against 24 measured levels of transition metals placed likewise, HSE06 was 0.18 eV off on average (13% of the gap). That passed our check. Against 9 measured levels in insulators, which are less surely assigned, HSE06 gave a value for 7, and was 0.54 eV off on average (8% of the insulator's calculated gap), mostly too low. That missed our marks, but beat predicting no change between like cases. Against 36 measured valence offsets at insulators, HSE06 was 0.73 eV off on average (36% of their size), mostly too low. That missed our marks, but beat predicting no change between like cases. HSE06's isotropic hyperfine couplings were a median of 22% from 9 measured ones. That missed our marks, but beat predicting no change between like cases. For Si₃N₄ on the polar faces of Al₀.₂₅Ga₀.₇₅N, the HSE06 barrier for holes from Al₀.₂₅Ga₀.₇₅N into amorphous Si₃N₄, at its (0001) face, is 0.83 eV (19% of the latter layer's calculated gap) under one laboratory's measurement. For Si₃N₄ on the polar faces of Al₀.₂₅Ga₀.₇₅N, the HSE06 barrier for electrons from Al₀.₂₅Ga₀.₇₅N into amorphous Si₃N₄, at its (0001) face, is 0.70 eV (94%) over one laboratory's measurement. At the nitride's K centre (a dangling bond on Si with three N behind it), HSE06 had the neutral's spin on that Si, as measured, at 6 of 6 sites, and the measured negative U at 2 of 6 sites (with no value at 1). The mean of its two levels was 1.22 eV too low (27% of the gap). This is no independent check. "}], "members": [{"member": "0%: a vacancy of N, with GaN", "note": "With the passivant: In charge +1 the atoms ended in different forms in HSE06 and r²SCAN, so part of their difference is one of structure.", "HSE06": 2.05, "HISS": 2.48, "TASK": 1.74, "r²SCAN": 1.44}, {"member": "25%: a vacancy of N, with Al₀.₂₅Ga₀.₇₅N", "HSE06": 2.24, "HISS": 2.7, "TASK": 1.94, "r²SCAN": 1.65}], "agreement": {"margin": 0.05, "HISS against HSE06": {"on_each_member's_sign": {"agree": 2, "disagree": 0}, "on_each_pair's_order": {"agree": 1, "disagree": 0}, "mean_difference": 0.445, "mean_absolute_difference_as_percent_of_the_mean_size": 20.7, "mean_absolute_difference_in_changes_between_members_as_percent_of_their_mean_size": 15.8}, "TASK against HSE06": {"on_each_member's_sign": {"agree": 2, "disagree": 0}, "on_each_pair's_order": {"agree": 1, "disagree": 0}, "mean_difference": -0.305, "mean_absolute_difference_as_percent_of_the_mean_size": 14.2, "mean_absolute_difference_in_changes_between_members_as_percent_of_their_mean_size": 5.3}, "r²SCAN against HSE06": {"on_each_member's_sign": {"agree": 2, "disagree": 0}, "on_each_pair's_order": {"agree": 1, "disagree": 0}, "mean_difference": -0.6, "mean_absolute_difference_as_percent_of_the_mean_size": 28.0, "mean_absolute_difference_in_changes_between_members_as_percent_of_their_mean_size": 10.5}}}, {"quantity": "the level +2/+1 with the passivant, in eV over the valence edge of the material that each member names", "methods_and_checks": [{"for": ["0%: a vacancy of N, with GaN"], "about": "Plane-wave PAW DFT, with waves that fade out about a cutoff of 510 eV and end at 561, the one k-point (¼, ¼, ¼) and 0.01 eV of Gaussian smearing. The meta-GGA r²SCAN and the screened hybrid HSE06 each relaxed all the atoms, at a fixed lattice. The learned potential PET-MAD proposed the forms. Each defect is in its lowest held charge, and a group such as OH is whole unless a note says otherwise. A layer's band edges are calculated apart, in the same functional on a k-mesh, and lined up by the potential at its inner atoms. They are the bulk material's, and lack a thin layer's confinement, though a monolayer's are those of the lone sheet. A crystal's have r²SCAN's shift from spin–orbit coupling, which nothing else has, and a glass's lie in the tails of its bands. Against 10 measured activation energies of H₂'s reaction with dangling bonds and of the H's loss, with zero-point terms, HSE06 was 0.35 eV off on average (16% of their size). That missed our marks, but beat predicting no change between like cases. The others' mean misses were: HISS 0.36 eV (17%), r²SCAN 0.39 eV (18%). At the Si and Ge of a channel, its barriers counted from H₂ in the gas were on average 0.33 eV too low (21%), and its energies to free an H atom 0.48 eV too high (18%). Some of the measured barriers count from H₂ dissolved in the oxide, which could move that first error by 0.1 eV (6%) either way. Those are all in Si, SiGe, SiC or SiO₂, and no other material's, passivant's or step's energy was checked. r²SCAN's anharmonic X–H stretches were on average 2.6% from 12 measured ones, some of them on free surfaces. That failed our check, as it did no better between like cases than predicting no change. Against 10 measured levels of dangling bonds at Si and SiC under SiO₂, HSE06 was 0.58 eV off on average (28% of the gap). That failed our check, as it did no better between like cases than predicting no change. On Si its +1/0 levels were on average 0.31 eV too low (28%), and its 0/−1 levels 0.13 eV too high (12%). On SiC those of a C adatom over a second-layer C, which may not be the measured centre, were 2.01 eV too high (62%). On the hollow site, which was tried afterwards, its +1/0 level was 0.43 eV too low (13%), and its 0/−1 level 0.92 eV too high (28%). Against 46 measured levels of main-group defects in bulk crystals, placed in the middle of such stacks' channels, HSE06 gave a value for 43, and was 0.13 eV off on average (7% of the gap). That missed our marks, but beat predicting no change between like cases. Against 24 measured levels of transition metals placed likewise, HSE06 was 0.18 eV off on average (13% of the gap). That passed our check. Against 9 measured levels in insulators, which are less surely assigned, HSE06 gave a value for 7, and was 0.54 eV off on average (8% of the insulator's calculated gap), mostly too low. That missed our marks, but beat predicting no change between like cases. Against 36 measured valence offsets at insulators, HSE06 was 0.73 eV off on average (36% of their size), mostly too low. That missed our marks, but beat predicting no change between like cases. HSE06's isotropic hyperfine couplings were a median of 22% from 9 measured ones. That missed our marks, but beat predicting no change between like cases. For Si₃N₄ on the polar faces of GaN, the HSE06 barrier for holes from amorphous Si₃N₄ into GaN, at its (0001) face, is 0.10 eV (23%) over the median of 4 laboratories' measurements, which span 1.6 eV. For Si₃N₄ on the polar faces of GaN, the HSE06 barrier for holes from GaN into amorphous Si₃N₄, at its (000-1) face, is 0.51 eV (11% of the latter layer's calculated gap) under the median of 2 laboratories' measurements. At the nitride's K centre (a dangling bond on Si with three N behind it), HSE06 had the neutral's spin on that Si, as measured, at 6 of 6 sites, and the measured negative U at 2 of 6 sites (with no value at 1). The mean of its two levels was 1.22 eV too low (27% of the gap). This is no independent check. "}, {"for": ["25%: a vacancy of N, with Al₀.₂₅Ga₀.₇₅N"], "about": "Plane-wave PAW DFT, with waves that fade out about a cutoff of 510 eV and end at 561, the one k-point (¼, ¼, ¼) and 0.01 eV of Gaussian smearing. The meta-GGA r²SCAN and the screened hybrid HSE06 each relaxed all the atoms, at a fixed lattice. The learned potential PET-MAD proposed the forms. Each defect is in its lowest held charge, and a group such as OH is whole unless a note says otherwise. A layer's band edges are calculated apart, in the same functional on a k-mesh, and lined up by the potential at its inner atoms. They are the bulk material's, and lack a thin layer's confinement, though a monolayer's are those of the lone sheet. A crystal's have r²SCAN's shift from spin–orbit coupling, which nothing else has, and a glass's lie in the tails of its bands. Against 10 measured activation energies of H₂'s reaction with dangling bonds and of the H's loss, with zero-point terms, HSE06 was 0.35 eV off on average (16% of their size). That missed our marks, but beat predicting no change between like cases. The others' mean misses were: HISS 0.36 eV (17%), r²SCAN 0.39 eV (18%). At the Si and Ge of a channel, its barriers counted from H₂ in the gas were on average 0.33 eV too low (21%), and its energies to free an H atom 0.48 eV too high (18%). Some of the measured barriers count from H₂ dissolved in the oxide, which could move that first error by 0.1 eV (6%) either way. Those are all in Si, SiGe, SiC or SiO₂, and no other material's, passivant's or step's energy was checked. r²SCAN's anharmonic X–H stretches were on average 2.6% from 12 measured ones, some of them on free surfaces. That failed our check, as it did no better between like cases than predicting no change. Against 10 measured levels of dangling bonds at Si and SiC under SiO₂, HSE06 was 0.58 eV off on average (28% of the gap). That failed our check, as it did no better between like cases than predicting no change. On Si its +1/0 levels were on average 0.31 eV too low (28%), and its 0/−1 levels 0.13 eV too high (12%). On SiC those of a C adatom over a second-layer C, which may not be the measured centre, were 2.01 eV too high (62%). On the hollow site, which was tried afterwards, its +1/0 level was 0.43 eV too low (13%), and its 0/−1 level 0.92 eV too high (28%). Against 46 measured levels of main-group defects in bulk crystals, placed in the middle of such stacks' channels, HSE06 gave a value for 43, and was 0.13 eV off on average (7% of the gap). That missed our marks, but beat predicting no change between like cases. Against 24 measured levels of transition metals placed likewise, HSE06 was 0.18 eV off on average (13% of the gap). That passed our check. Against 9 measured levels in insulators, which are less surely assigned, HSE06 gave a value for 7, and was 0.54 eV off on average (8% of the insulator's calculated gap), mostly too low. That missed our marks, but beat predicting no change between like cases. Against 36 measured valence offsets at insulators, HSE06 was 0.73 eV off on average (36% of their size), mostly too low. That missed our marks, but beat predicting no change between like cases. HSE06's isotropic hyperfine couplings were a median of 22% from 9 measured ones. That missed our marks, but beat predicting no change between like cases. For Si₃N₄ on the polar faces of Al₀.₂₅Ga₀.₇₅N, the HSE06 barrier for holes from Al₀.₂₅Ga₀.₇₅N into amorphous Si₃N₄, at its (0001) face, is 0.83 eV (19% of the latter layer's calculated gap) under one laboratory's measurement. For Si₃N₄ on the polar faces of Al₀.₂₅Ga₀.₇₅N, the HSE06 barrier for electrons from Al₀.₂₅Ga₀.₇₅N into amorphous Si₃N₄, at its (0001) face, is 0.70 eV (94%) over one laboratory's measurement. At the nitride's K centre (a dangling bond on Si with three N behind it), HSE06 had the neutral's spin on that Si, as measured, at 6 of 6 sites, and the measured negative U at 2 of 6 sites (with no value at 1). The mean of its two levels was 1.22 eV too low (27% of the gap). This is no independent check. "}], "members": [{"member": "0%: a vacancy of N, with GaN", "note": "In HSE06 these two charges are never the lowest together. With the passivant: In charge +1 the atoms ended in different forms in HSE06 and r²SCAN, so part of their difference is one of structure.", "HSE06": 1.76, "HISS": 2.2, "TASK": 1.43, "r²SCAN": 1.14}, {"member": "25%: a vacancy of N, with Al₀.₂₅Ga₀.₇₅N", "note": "In HSE06 these two charges are never the lowest together.", "HSE06": 1.94, "HISS": 2.4, "TASK": 1.63, "r²SCAN": 1.38}], "agreement": {"margin": 0.05, "HISS against HSE06": {"on_each_member's_sign": {"agree": 2, "disagree": 0}, "on_each_pair's_order": {"agree": 1, "disagree": 0}, "mean_difference": 0.45, "mean_absolute_difference_as_percent_of_the_mean_size": 24.3, "mean_absolute_difference_in_changes_between_members_as_percent_of_their_mean_size": 11.1}, "TASK against HSE06": {"on_each_member's_sign": {"agree": 2, "disagree": 0}, "on_each_pair's_order": {"agree": 1, "disagree": 0}, "mean_difference": -0.32, "mean_absolute_difference_as_percent_of_the_mean_size": 17.3, "mean_absolute_difference_in_changes_between_members_as_percent_of_their_mean_size": 11.1}, "r²SCAN against HSE06": {"on_each_member's_sign": {"agree": 2, "disagree": 0}, "on_each_pair's_order": {"agree": 1, "disagree": 0}, "mean_difference": -0.59, "mean_absolute_difference_as_percent_of_the_mean_size": 31.9, "mean_absolute_difference_in_changes_between_members_as_percent_of_their_mean_size": 33.3}}}]}